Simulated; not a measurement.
{"formula": "LiIn2VCl5", "space_group": "Cmc2_1", "property": "magnetic ordering temperature, exchange couplings and magnons", "method": {"name": "r²SCAN+U+rVV10 (U = 1 eV on V) fit to collinear orders' energies, with a classical Monte Carlo", "program": "The DFT code and UppASD 6.0.2", "known_error": "On oxides and fluorides with a U it was mostly too low, and came within a quarter of the measured ordering temperature for 7 of 9 in our first test but only 1 of 11 in a second, where it gave 0.1 to 2 times the measured one, and it was far too high for a ferromagnetic iodide."}, "notes": ["These values belong to the calculated collinear order, which may well not be the real one, and another order would have others.", "The couplings are from the energies of collinear orders, with the relaxed crystal held. 15 runs were made, in cells of up to 72 atoms. The k-meshes have 24 to 80 points.", "The model leaves out anisotropy, which can hold a collinear order against a small gain.", "The Curie–Weiss temperature is much rougher than an ordering temperature, and can have the wrong sign where couplings compete.", "A coupling's neighbours are the number of such pairs that an atom of its first site has, on average.", "With the same couplings, quantum spins S would have mean-field and Curie–Weiss temperatures (S + 1)/S times as large as these classical ones.", "With a U the couplings and magnons may still be too strong. Classical spins order too low, which can hide that in the temperature.", "The remaining notes are on the crystal's structure and ground state.", "In our tests on five chlorides and bromides, the gap in r²SCAN with a U was up to 1.5 eV too narrow.", "r²SCAN+U+rVV10 can choose the wrong magnetic order, or give one to a crystal that really has none."], "caution": "Some of these results are doubtful; see the notes after them.", "structure": {"cell": {"a": 3.781, "b": 17.667, "c": 13.37}, "sites": [["Li", "4a", 0, 0.0593, 0], ["In", "4a", 0, 0.3684, 0.1398], ["In", "4a", 0, 0.3968, 0.7776], ["V", "4a", 0, 0.2915, 0.4277], ["Cl", "4a", 0, -0.0026, 0.1505], ["Cl", "4a", 0, 0.1507, 0.4508], ["Cl", "4a", 0, 0.1903, 0.0523], ["Cl", "4a", 0, 0.2222, 0.8057], ["Cl", "4a", 0, 0.4344, 0.3986]], "relaxed_in": "r²SCAN+U+rVV10 (U = 1 eV on V)", "starting_structure": "a calculated one from the Alexandria database"}, "values": {"curie_temperature_K": null, "mean_field_temperature_K": null, "curie_weiss_temperature_K": 4.2, "model_keeps_the_order": false, "magnon_bandwidth_meV": null, "mean_spins_with_what_they_induce_μB": {"V": 3.0}, "chief_couplings": [{"pair": "V–V", "distance_Å": 3.78, "neighbours": 2, "J_meV": 0.64}, {"pair": "V–V", "distance_Å": 7.1, "neighbours": 4, "J_meV": 0.01}, {"pair": "V–V", "distance_Å": 7.56, "neighbours": 2, "J_meV": -0.09}, {"pair": "V–V", "distance_Å": 8.89, "neighbours": 4, "J_meV": -0.02}]}, "ground_state": {"method": "r²SCAN+U+rVV10", "program": "dft", "energy_above_hull_meV_per_atom": 41, "magnetic_order": "ferromagnetic", "kind_of_order_is_decided_in_this_method": false}, "notes_on_the_results": {"notes": ["They are fitted to E = −Σ J e·e over pairs of unit vectors, so a positive J favours parallel spins. There are 5 couplings, out to 9.0 Å, which take in those of longer bonds. Of the couplings, 1 is too small to tell from none, and taken as none. The fit misses the energies by 0.00 meV per spin, where those energies span 1.3 meV per spin.", "All of one atom's couplings add up to: V +1.08 meV.", "Cooled in UppASD, the model ends in a spiral or canted state, 0.03 meV per spin below this order. That gain is 5.2% of the cooled state's energy. In that state the V–V pairs at 7.10 Å that are parallel in this order have a mean cosine of −1.00, and the V–V pairs at 8.89 Å that are parallel in this order have a mean cosine of −1.00.", "In a classical Monte Carlo (UppASD) the cooled state orders at 0.53 K, against 4.4 K in mean field. Since that state isn't the collinear order that was calculated, neither of its temperatures is given as a value. Its couplings of over a twentieth of the strongest join the spins only into chains. The Monte Carlo's figure then rests on what little holds the order together, and on the shape of the sample that was simulated, so it isn't given as a value. Whether and where the real crystal orders would also depend on quantum fluctuations and on the anisotropy, which is left out.", "The remaining notes are on the crystal's structure and ground state.", "The magnetic order is undecided, since the lowest states are too close to rank with confidence.", "The gap depends on the order: in r²SCAN+U+rVV10 and on the same k-points, another state, with opposed spins and no net moment, has a gap that is 0.11 eV wider."]}, "run_times": {"this_property": ["r²SCAN+U+rVV10 single point, 9 runs (spin-polarised): from 91 s (18 atoms, 80 k-points) to 9.3 min (36 atoms, 48 k-points) on 4 vCPUs (Intel Xeon), summing to 49 min.", "r²SCAN+U+rVV10 single point, 6 runs (spin-polarised): from 1.8 min (54 atoms, 24 k-points) to 10 min (36 atoms, 40 k-points) on 16 vCPUs (Intel Xeon), summing to 28 min.", "UppASD, classical Heisenberg Monte Carlo temperature scan with the model's ground state (2 spins and 12 couplings per cell, supercells of some thousands of spins): 48 s on 16 vCPUs (AMD EPYC).", "Together these used 11 vCPU-hours."]}}